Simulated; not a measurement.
{"formula": "RbCoNbSe3", "space_group": "P2_1/m", "property": "electric field gradients and quadrupole couplings", "method": {"name": "r²SCAN", "program": "dft", "known_error": "In our tests on 74 crystals, none a known magnet or with a U, 83 quadrupole couplings lay typically 10% from the measured ones, but small ones can be far off, and in four salts with nearly degenerate d orbitals Fe's Mössbauer splittings were mostly 1.6 to 3 times too large."}, "notes": ["The gradients are for atoms at rest. Vzz is the tensor's principal value of largest size. A coupling is the size of eQVzz/h, for the isotope's tabulated quadrupole moment Q (Stone, IAEA, INDC(NDS)-0833, 2021). A site's number counts its element's sites in the structure's order.", "The gradients are those of the magnetic state, whose order, uneven filling of the orbitals or slight distortion can give a site a gradient or an asymmetry that the structure's symmetry forbids. Where it makes a site's atoms differ, the largest is given. An NQR line leaves out the hyperfine field of that order, which would split it.", "The remaining notes are on the crystal's structure and ground state.", "r²SCAN's large moments can open a gap in a chalcogenide or pnictide of Fe, Co or Ni that is really a metal, as FeSe is, though a real gap may also be over twice as wide.", "r²SCAN can choose the wrong magnetic order, or give one to a crystal that really has none.", "r²SCAN puts the magnetic metals Cr, Fe and Co too low in energy beside many of their compounds, so this crystal's energy above the hull may be too high."], "caution": "Some of these results are doubtful; see the notes after them.", "values": {"sites": {"Rb": {"Vzz_1e21_V_per_m2": -5.0, "asymmetry": 0.39, "isotope": "87Rb", "quadrupole_coupling_size_MHz": 16.1, "highest_NQR_line_MHz": 8.27}, "Co": {"Vzz_1e21_V_per_m2": 4.86, "asymmetry": 0.87, "isotope": "59Co", "quadrupole_coupling_size_MHz": 49.3, "highest_NQR_line_MHz": 9.72}, "Nb": {"Vzz_1e21_V_per_m2": -6.67, "asymmetry": 0.24, "Vzz_axis": "at 21° to its shortest bond (to Se)", "isotope": "93Nb", "quadrupole_coupling_size_MHz": 51.6, "highest_NQR_line_MHz": 8.56}, "Se1": {"Vzz_1e21_V_per_m2": 6.84, "asymmetry": 0.59}, "Se2": {"Vzz_1e21_V_per_m2": -6.57, "asymmetry": 0.03}, "Se3": {"Vzz_1e21_V_per_m2": -8.78, "asymmetry": 0.08}}}, "structure": {"cell": {"a": 9.01, "b": 3.708, "c": 9.861, "beta": 116.68}, "sites": [["Rb", "2e", 0.2455, 0.25, 0.2582], ["Co", "2e", 0.086, 0.25, 0.6079], ["Nb", "2e", 0.7042, 0.25, 0.1755], ["Se", "2e", 0.1115, 0.25, 0.8577], ["Se", "2e", 0.5281, 0.25, 0.8652], ["Se", "2e", 0.7834, 0.25, 0.4572]], "relaxed_in": "r²SCAN", "starting_structure": "a calculated one from the Alexandria database"}, "ground_state": {"method": "r²SCAN", "program": "dft", "energy_above_hull_meV_per_atom": 35, "magnetic_order": "antiferromagnetic"}, "notes_on_the_results": {"notes": ["By Löwdin's projections, Nb's d orbitals hold 4.04 electrons, and dxy + dx²−y² − (dxz + dyz)/2 − dz² is −0.28, with z along the axis of Vzz. These counts move charge from anions to cations, so they compare only between sites with like neighbours, and to about 0.03 electron. A positive imbalance makes Vzz more positive, but uneven p orbitals, which aren't counted, often outweigh it.", "Where the asymmetry is near 1, Vzz's sign and axis say little."]}, "run_times": {"this_property": ["r²SCAN single point with electric field gradients (24 atoms, 160 k-points, spin-polarised): 4.5 min on 16 vCPUs (Intel Xeon).", "r²SCAN single point (24 atoms, 160 k-points, spin-polarised): 4.5 min on 16 vCPUs (Intel Xeon).", "Together these used 2.4 vCPU-hours."]}}